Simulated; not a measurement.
{"formula": "Ag2GeSeS2", "space_group": "Cmc2_1", "property": "refractive index and optical absorption", "method": {"name": "r²SCAN by independent particles, moved to HSE06's gap, without excitons, local fields, phonons or spin–orbit coupling", "program": "dft", "known_error": "In our tests on 54 crystals with direct gaps over 1.2 eV, it missed the refractive index measured below the gap by 3% on average, while Abbe numbers were about a quarter too high, and absorption near the edge was often only half the measured."}, "notes": ["The onsets share the error of HSE06's gap. In our tests on 80 compounds of Cu or Ag, HSE06 missed the measured gap by 0.35 eV on average, and was usually too narrow.", "The remaining notes are on the crystal's structure and ground state.", "r²SCAN puts Cu's and Ag's filled d levels too high, so such a compound's gap is typically 0.6 to 1.1 eV too narrow, and can close."], "values": {"refractive_index_at_long_wavelengths": 2.7, "electronic_permittivity": 7.29, "refractive_index_at_589_nm": 3.06, "refractive_index_at_589_nm_by_polarisation": {"along a": 2.99, "along b": 3.03, "along c": 3.16}, "birefringence_at_long_wavelengths": 0.177, "birefringence_at_589_nm": 0.173, "abbe_number": null, "onset_of_direct_absorption_at_1_per_μm_eV": 1.51, "onset_above_band_gap_eV": 0.05, "onset_of_direct_absorption_at_10_per_μm_eV": 2.23, "direct_absorption_at_589_nm_per_μm": 7.6, "efficiency_of_an_ideal_solar_cell_0.5_μm_thick_by_direct_absorption_percent": 30.5}, "structure": {"cell": {"a": 11.934, "b": 7.116, "c": 6.653}, "sites": [["Ag", "8b", 0.1677, 0.1425, 0], ["Ge", "4a", 0, 0.3343, 0.4588], ["Se", "4a", 0, 0.3472, 0.8301], ["S", "8b", 0.1555, 0.1912, 0.3757]], "relaxed_in": "r²SCAN", "starting_structure": "a calculated one, made by putting other elements into a structure from the Materials Project or the Crystallography Open Database and relaxing it with the learned potential PET-OMat"}, "ground_state": {"method": "r²SCAN", "program": "dft", "energy_above_hull_meV_per_atom": 8, "magnetic_order": "none"}, "notes_on_the_results": {"notes": ["Every transition is moved up by 0.62 eV, which makes the least direct gap 1.46 eV, as in HSE06. That is also its band gap.", "The transition across r²SCAN's least direct gap, at Γ, is allowed: its Kane energy 2|p|²/m is 2.5 eV, as a mean over polarisations (0.00 along a, 0.00 along b and 7.5 along c). Another strong transition lies only 0.08 eV higher, and isn't counted.", "Some polarisation reaches 1 per μm at 1.47 eV, and at 1.71 eV all of them do, a spread of 0.24 eV. By axis, it is first reached at 1.71 eV along a, 1.55 eV along b and 1.47 eV along c.", "Up to 8 eV, the mean ε₂, smoothed, has 5 peaks, of which the lowest in energy and the most prominent are 4.0 at 2.5 eV, 5.3 at 3.5 eV, 6.6 at 4.6 eV and 7.4 at 5.9 eV.", "Light of 589 nm lies above the direct gap, so the index there is the real part of a complex one, which we haven't tested and which can change fast with the wavelength. The mean index doesn't rise from 656 nm to 486, where it is 3.03 and 2.84, so it has no Abbe number.", "Sunlight (AM1.5G) offers 30.4 mA/cm² above the band gap of 1.46 eV, of which a film 500 nm thick on a mirror, with no reflection at its front, absorbs 28.5. With only the radiative loss of a perfect absorber with that gap, a film's efficiency would be 30.5%."]}, "run_times": {"this_property": ["HSE06 single point with band energies (12 atoms, 64 k-points, bands at 1 k-point): 2.1 min on 16 vCPUs (AMD EPYC).", "r²SCAN single point with independent-particle optics, 2 runs (12 atoms, 120 k-points): 26 s (1 k-point for the optics, 18 empty bands) and 14 min (53 empty bands) on 4 vCPUs (AMD EPYC).", "Together these used 93 vCPU-minutes."]}}